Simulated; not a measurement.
{"formula": "Y2Pd3CuGe4", "space_group": "P-4m2", "property": "orbital make-up of the electronic states", "method": {"name": "r²SCAN, with Löwdin's projections of the states", "program": "our DFT code", "known_error": "In our tests on 61 crystals, our DFT code and VASP agreed within 0.05 eV on a centre and 1 point on a share nine times in ten, but another choice of orbitals often changes a share by 10 to 60% of itself, and typically moves a centre by 0.1 eV, or by 0.3 for an early metal's d and 0.7 for a metal's p."}, "notes": ["Our DFT code projects the states on free atoms' orbitals, made orthogonal by Löwdin's method, and our own script averages over energy, so counts and shares are approximate.", "A shell's centre is the mean energy of the middle 80% of its filled states, over all its element's atoms, and its marks are the means around their 10% and 90% points. Its count includes its share of the bonds, so a formally empty shell has one too.", "Energies are from the Fermi level, and states are counted down to −12 eV, or −17 for Y 4d, Ge 4s and Ge 4p. A shell may have gaps between its marks, so its centre is a mean and needn't be a level. Weight in a distant band can pull a mark far out, and the centre too.", "Densities of states are of both spins, and are converged to about 5%, except beside narrow peaks and in dips. Those at the Fermi level are averaged over about 0.1 eV, so beside a steep edge they take in its tail.", "The rest of the states lies in shells that aren't named, such as most elements' outer s, or in no orbital, as between the atoms. Most metals' empty p shells aren't projected on, so their neighbours' counts and shares take in part of that weight.", "The d shell of Y is wide enough to take in part of the neighbours' states, so its weight in the filled states and at the Fermi level can be too high."], "values": {"filled_shells": {"Y 4d": {"electrons_per_atom": 2.0, "centre_eV": -2.43, "lower_mark_eV": -7.6, "upper_mark_eV": -0.3}, "Pd 4d": {"electrons_per_atom": 9.2, "centre_eV": -3.89, "lower_mark_eV": -5.5, "upper_mark_eV": -2.0}, "Cu 3d": {"electrons_per_atom": 9.7, "centre_eV": -3.22, "lower_mark_eV": -4.3, "upper_mark_eV": -2.2}, "Ge 4s": {"electrons_per_atom": 1.4, "centre_eV": -9.0, "lower_mark_eV": -11.0, "upper_mark_eV": -2.8}, "Ge 4p": {"electrons_per_atom": 3.0, "centre_eV": -3.41, "lower_mark_eV": -6.3, "upper_mark_eV": -0.6}}, "states_at_the_fermi_level_per_eV_per_atom": 0.39, "mean_states_per_eV_per_atom_in_ranges_from_the_fermi_level": {"−1.5 to 0 eV": 0.54, "−0.3 to 0 eV": 0.46, "0 to 0.3 eV": 0.33, "0 to 1.5 eV": 0.32}, "shares_at_the_fermi_level_percent": {"Ge 4p": 38, "Y 4d": 29, "Pd 4d": 17, "Ge 4s": 6, "Cu 3d": 4, "the rest": 7}, "states_at_the_fermi_level_per_eV_per_atom_of_its_element": {"Y 4d": 0.56, "Pd 4d": 0.23, "Cu 3d": 0.14, "Ge 4s": 0.056, "Ge 4p": 0.37}}, "structure": {"cell": {"a": 4.15, "c": 10.452}, "sites": [["Y", "2g", 0, 0.5, 0.2401], ["Pd", "1a", 0, 0, 0], ["Pd", "2g", 0, 0.5, 0.6356], ["Cu", "1b", 0.5, 0.5, 0], ["Ge", "1c", 0.5, 0.5, 0.5], ["Ge", "1d", 0, 0, 0.5], ["Ge", "2g", 0, 0.5, 0.8684]], "relaxed_in": "r²SCAN", "starting_structure": "a calculated one from the Alexandria database"}, "ground_state": {"method": "r²SCAN", "program": "our DFT code", "energy_above_hull_meV_per_atom": 42, "magnetic_order": "none"}, "notes_on_the_results": {"notes": ["Within 1.5 eV of the Fermi level the density of states, per eV and atom and averaged over about 0.1 eV, is highest (0.74) at −1.15 eV. Within 1.5 eV of the Fermi level it is lowest (0.11) at the upper end of that range."]}, "run_times": {"this_property": ["Our DFT code, r²SCAN single point with density of states (10 atoms, 324 k-points, 1,792-point k-mesh for the density of states): 31 s on 16 vCPUs (AMD EPYC)."]}}